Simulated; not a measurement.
{"formula": "TlZnPuS3", "space_group": "Cmcm", "property": "relaxed structure and formation energy", "method": {"name": "r²SCAN+rVV10", "program": "dft", "known_error": "On compounds of Pa to Cm in our tests, with or without rVV10, it missed over 50 measured formation enthalpies by 0.07 to 0.08 eV per atom and 147 volumes by 2.2% on average."}, "notes": ["A learned potential took the relaxation's first steps, and DFT finished it. No distortion of lower symmetry was looked for, except any that an order of spins or orbitals brings, so the crystal may be unstable against one.", "The values with spin–orbit coupling rest on a further run, with no atom moved and the spins started along c. All the others leave it out. With Pa to Cm we haven't tested the coupling's effect on the formation energy against measurement, and it can differ much between functionals and between programs.", "The hull is built from a list of measured and predicted phases of these elements, in the same method. Most of those were relaxed by a learned potential and then loosely by DFT, which in a few left the potential's cell as it was.", "In our tests the cohesive energies of Th to Cm missed by up to 1 eV per atom.", "Without spin–orbit coupling, which lowers free atoms of Tl, Pb, Bi and Po, the cohesive energy is too high.", "The density takes Pu's mass number as 244.", "A label such as S1 counts that element's sites, in the structure's order.", "Our list of phases has no other structure of this formula, so none was compared.", "A partly filled 5f shell has several states in r²SCAN, and a calculation can end in one that is up to 0.1 eV per atom above the lowest, with another gap and another ranking of the magnetic orders.", "The moments on plutonium are the spins alone, without the orbital moment, which opposes the spin and is usually as large or larger. The real moments on plutonium, and their order, may be quite different, or they may vanish. With five 5f electrons plutonium's real moment is about 1 μB at most, and with six it is zero, so a larger spin here doesn't mean a larger real moment.", "Plutonium has no stable isotope, so this crystal is radioactive.", "With spin–orbit coupling a gap in r²SCAN+rVV10 is usually too narrow, so it needn't be nearer the real one than the gap without.", "r²SCAN+rVV10 can choose the wrong magnetic order, or give one to a crystal that really has none."], "caution": "Some of these results are doubtful; see the notes after them.", "structure": {"cell": {"a": 4.02, "b": 13.795, "c": 10.822}, "sites": [["Tl", "4c", 0, 0.2539, 0.25], ["Zn", "4c", 0, 0.5405, 0.25], ["Pu", "4a", 0, 0, 0], ["S", "4c", 0, 0.9411, 0.25], ["S", "8f", 0, 0.3714, 0.5698]], "relaxed_in": "r²SCAN+rVV10", "before_relaxation": {"source": "a calculated one from the Alexandria database", "space_group": "Cmcm", "cell": {"a": 4.038, "b": 14.326, "c": 10.686}, "sites": [["Tl", "4c", 0, 0.2486, 0.25], ["Zn", "4c", 0, 0.5336, 0.25], ["Pu", "4a", 0, 0, 0], ["S", "4c", 0, 0.9382, 0.25], ["S", "8f", 0, 0.378, 0.5676]]}}, "values": {"formation_energy_eV_per_atom": -1.281, "energy_above_hull_meV_per_atom": 53, "cohesive_energy_eV_per_atom": 4.11, "band_gap_eV": 0.51, "gap_is_direct": false, "least_direct_gap_eV": 0.64, "density_g_per_cm3": 6.75, "volume_Å3_per_atom": 25.01, "magnetic_order": "ferromagnetic", "kind_of_order_is_decided_in_this_method": false, "net_moment_μB_per_formula_unit": 5.0, "formation_energy_with_spin_orbit_eV_per_atom": -1.239, "band_gap_with_spin_orbit_eV": 0.4, "dimensions_of_bonding": 3, "is_polar": false, "nearest_neighbours_Å": {"Zn–S": 2.3, "Pu–S": 2.78, "Tl–S": 3.27}, "neighbours": {"Tl": "8 S (2 at 3.27, 4 at 3.29 and 2 at 3.82 Å) and 2 Zn at 3.56 Å [1 more S at 4.32 Å]", "Zn": "4 S (2 at 2.30 and 2 at 2.43 Å), 4 Pu at 3.42 Å and 2 Tl at 3.56 Å [ZnS₄ tetrahedron, angles 107 to 116°]", "Pu": "6 S (4 at 2.78 and 2 at 2.82 Å) [PuS₆ octahedron, angles 86 to 94°]", "S1": "2 Zn at 2.43 Å (111° apart), 2 Pu at 2.82 Å and 2 Tl at 3.27 Å", "S2": "1 Zn at 2.30 Å, 2 Pu at 2.78 Å and 3 Tl (2 at 3.29 and 1 at 3.82 Å)"}, "lowest_mixture_of_other_formulas": [{"formula": "TlPuS2", "space_group": "R-3m", "share_of_atoms": 0.667, "formation_energy_eV_per_atom": -1.515, "structure_is_from": "Alexandria"}, {"formula": "ZnS", "space_group": "F-43m", "share_of_atoms": 0.333, "formation_energy_eV_per_atom": -0.973, "structure_is_from": "the Materials Project"}], "energy_above_that_mixture_meV_per_atom": 53}, "notes_on_the_results": {"notes": ["Through its 8 S, Tl shares faces with 2 Tl, edges with 4 Tl, 3 Zn and 6 Pu, and corners with 4 Zn and 4 Pu. Through its 4 S, Zn shares edges with 3 Tl and 4 Pu, and corners with 4 Tl and 2 Zn (Zn–S–Zn 111°). Through its 6 S, Pu shares edges with 6 Tl, 4 Zn and 2 Pu, and corners with 4 Tl and 2 Pu (Pu–S–Pu 147°).", "The formation energy is relative to hcp Tl, hcp Zn, distorted δ-Pu (not its usual form, antiferromagnetic in r²SCAN+rVV10, unlike the real metal) and orthorhombic S₈.", "The magnetic order is undecided, since the lowest states are too close to rank with confidence.", "The band gap is indirect, from Γ to a point near k = (0.44, 1, 0). Both edges of the gap belong to the majority spin. The least direct gap within one spin lies at the zone-boundary point k = (0.5, 0.5, 0). r²SCAN puts the filled 5f levels of plutonium too high and the empty ones too low, so the real gap may be much wider than r²SCAN's. Here k is in the reciprocal axes of the conventional cell.", "Spin–orbit coupling changes the gap by at most a third, and on average narrows the direct gaps by under a third of the least one, so the bands are taken not to be inverted by it."]}, "run_times": {"relaxation_and_ground_state": ["The learned potential PET-OMat, first guess at the structure, which DFT may not use (12 atoms): 11 s on 4 vCPUs (AMD EPYC).", "r²SCAN+rVV10 single point, 2 runs (12 atoms, spin-polarised): 53 s (80 k-points, light settings) and 79 s (48 k-points) on 4 vCPUs (Intel Xeon).", "r²SCAN+rVV10 single point, 12 runs (spin-polarised): from 11 s (12 atoms, 144 k-points, light settings) to 6.7 min (48 atoms, 36 k-points, light settings) on 16 vCPUs, summing to 15 min.", "r²SCAN+rVV10 relaxation, 5 runs (spin-polarised): from 81 s (12 atoms, 144 k-points, 2 steps) to 6.2 min (12 atoms, 80 k-points, 12 steps) on 16 vCPUs (Intel Xeon), summing to 16 min.", "r²SCAN+rVV10 single point with band energies, 3 runs (12 atoms, spin-polarised): from 35 s (48 k-points, bands at 14 k-points) to 1.8 min (160 k-points, bands at 18 k-points) on 16 vCPUs (Intel Xeon), summing to 3.4 min.", "r²SCAN+rVV10+SOC single point with band energies, 2 runs (12 atoms, 48 k-points): 95 s (bands at 14 k-points) and 8.1 min (with a search for the band edges over many further k-points) on 16 vCPUs.", "Together these used 12 vCPU-hours."]}}